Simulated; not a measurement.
{"formula": "C16H6CuN8", "space_group": "P-1", "property": "orbital make-up of the electronic states", "method": {"name": "r²SCAN+rVV10, with Löwdin's projections of the states", "program": "our DFT code", "known_error": "In our tests on 61 crystals, our DFT code and VASP agreed within 0.05 eV on a centre and 1 point on a share nine times in ten, but another choice of orbitals often changes a share by 10 to 60% of itself, and typically moves a centre by 0.1 eV, or by 0.3 for an early metal's d and 0.7 for a metal's p."}, "notes": ["Our DFT code projects the states on free atoms' orbitals, made orthogonal by Löwdin's method, and our own script averages over energy, so counts and shares are approximate.", "A shell's centre is the mean energy of the middle 80% of its filled states, over all its element's atoms, and its marks are the means around their 10% and 90% points. Its count includes its share of the bonds, so a formally empty shell has one too.", "Energies are from the Fermi level, and states are counted down to −12 eV. A shell may have gaps between its marks, so its centre is a mean and needn't be a level. Weight in a distant band can pull a mark far out, and the centre too.", "Densities of states are of both spins, and are converged to about 5%, except beside narrow peaks and in dips. Those at the Fermi level are averaged over about 0.1 eV, so beside a steep edge they take in its tail.", "The rest of the states lies in shells that aren't named, such as most elements' outer s, or in no orbital, as between the atoms. Most metals' empty p shells aren't projected on, so their neighbours' counts and shares take in part of that weight."], "caution": "Some of these results are doubtful; see the notes after them.", "structure": {"cell": {"a": 8.683, "b": 9.737, "c": 10.442, "alpha": 72.9, "beta": 89.74, "gamma": 64}, "sites": [["Cu", "2i", 0.2378, 0.393, 0.2396], ["C", "2i", 0.0155, 0.1968, 0.4387], ["C", "2i", 0.0595, 0.3535, 0.6716], ["C", "2i", 0.099, 0.1321, 0.0015], ["C", "2i", 0.1346, 0.1703, 0.5431], ["C", "2i", 0.1301, 0.2263, 0.0719], ["C", "2i", 0.1465, 0.7132, 0.6384], ["C", "2i", 0.1768, 0.0618, 0.4715], ["C", "2i", 0.1794, 0.2165, 0.6442], ["C", "2i", 0.1884, 0.7682, 0.7373], ["C", "2i", 0.2489, 0.8638, 0.3561], ["C", "2i", 0.268, 0.569, 0.6193], ["C", "2i", 0.2947, 0.9189, 0.4535], ["C", "2i", 0.3411, 0.12, 0.7275], ["C", "2i", 0.4176, 0.5977, 0.1058], ["C", "2i", 0.4548, 0.8296, 0.5374], ["C", "2i", 0.4899, 0.3085, 0.9333], ["N", "2i", 0.0417, 0.5343, 0.3042], ["N", "2i", 0.1583, 0.2984, 0.1303], ["N", "2i", 0.199, 0.8233, 0.2784], ["N", "2i", 0.2172, 0.8217, 0.8145], ["N", "2i", 0.3434, 0.5227, 0.1384], ["N", "2i", 0.3666, 0.4499, 0.6035], ["N", "2i", 0.4173, 0.2377, 0.3875], ["N", "2i", 0.4724, 0.0389, 0.7984], ["H", "2i", -0.0139, 0.2084, 0.9233], ["H", "2i", 0.0764, 0.039, 0.0747], ["H", "2i", 0.2134, 0.0731, 0.9564], ["H", "2i", 0.3509, 0.3888, 0.9161], ["H", "2i", 0.4703, 0.7627, 0.9595], ["H", "2i", 0.482, 0.7715, 0.1274]], "relaxed_in": "r²SCAN+rVV10", "starting_structure": "a measured one from the Crystallography Open Database"}, "values": {"filled_shells": {"Cu 3d": {"electrons_per_atom": 9.6, "centre_eV": -1.07, "lower_mark_eV": -4.4, "upper_mark_eV": -0.5}, "C 2p": {"electrons_per_atom": 2.6, "centre_eV": -6.18, "lower_mark_eV": -10.9, "upper_mark_eV": -2.8}, "N 2p": {"electrons_per_atom": 3.6, "centre_eV": -4.55, "lower_mark_eV": -6.9, "upper_mark_eV": -2.8}, "H 1s": {"electrons_per_atom": 0.6, "centre_eV": -6.23, "lower_mark_eV": -8.2, "upper_mark_eV": -3.7}}, "states_at_the_fermi_level_per_eV_per_atom": 0.086, "mean_states_per_eV_per_atom_in_ranges_from_the_fermi_level": {"−1.5 to 0 eV": 0.24, "−0.3 to 0 eV": 0.095, "0 to 0.3 eV": 0.11, "0 to 1.5 eV": 0.021}, "shares_at_the_fermi_level_percent": {"C 2p": 50, "N 2p": 35, "Cu 3d": 13, "the rest": 2}, "states_at_the_fermi_level_per_eV_per_atom_of_its_element": {"Cu 3d": 0.36, "C 2p": 0.082, "N 2p": 0.11, "H 1s": 0.0}}, "ground_state": {"method": "r²SCAN+rVV10", "program": "our DFT code", "energy_above_hull_meV_per_atom": 455, "magnetic_order": "none"}, "notes_on_the_results": {"notes": ["What a shell has below the lowest energy that is counted, as in the 2s bands of N, O and F, is left out, so its count can be short. That limit may run through a band here, so the marks and centres of C 2p may depend on it.", "Within 1.5 eV of the Fermi level the density of states, per eV and atom and averaged over about 0.1 eV, is highest (0.73) at −0.55 eV. It stays above half of that from −0.72 to −0.48 eV. Within 1.5 eV of the Fermi level it is lowest (0.000) at the upper end of that range.", "The remaining notes are on the crystal's structure and ground state.", "Its volume ends 6% smaller than in the measured structure from which it began. The calculation leaves out thermal and zero-point expansion.", "The ground state's bands, in r²SCAN+rVV10, touch or overlap only slightly, and that functional can close a real gap."]}, "run_times": {"this_property": ["Our DFT code, r²SCAN+rVV10 single point with density of states (62 atoms, 100 k-points, 504-point k-mesh for the density of states): 6.7 min on 16 vCPUs (AMD EPYC)."]}}